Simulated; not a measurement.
{"material": "amorphous InTaO₄ on monolayer MoS₂", "family": "amorphous insulators on monolayer channels", "design": {"channel": "MoS2", "host": "In", "guest": "Ta", "share": 0.5, "nitrogen": 0}, "what": "one periodic stack of amorphous InTaO₄ and monolayer MoS₂, with two interfaces", "formula": "In19Mo12Ta19H8O80S24", "method": "A stack is periodic, with one perfect trigonal prismatic sheet of 12 formula units between the two faces of a film of the insulator. The film was melted and quenched alone by the learned potential PET-MAD, with every mass set to 25 u, and four hydrogens on each face, which extra anions balance (two H₂O in an oxide). Restraints kept it within 21 Å, the anions apart, and each hydrogen on an anion near its face. That potential, with D3's dispersion, laid the sheet on the film and set the stack's height. Then r²SCAN+rVV10 relaxed its atoms for up to about eight steps at Γ, and r²SCAN at one other k-point lined up the sheet and the film's middle by the potentials at their atoms. The insulator's edges are medians over 6 cells of the glass alone, which PET-MAD quenched and r²SCAN relaxed. They are from PBE0 with 1/ε∞ of exact exchange, in one snapshot of PET-MAD's zero-point and 300 K vibrations. The sheet is cut from the 2H crystal, as r²SCAN+rVV10 relaxes that. Its edges are the free sheet's in HSE06, each moved as spin–orbit coupling moves r²SCAN's. The code is our DFT code, but for the crystal, the spin–orbit shifts and the glass's ε∞, which are VASP's.", "check_against_measurements": {"summary": "This method failed its check, against 20 barriers for holes by photoemission on MoS₂ and WS₂ of one or more layers. A change of insulator was 1.31 eV off (root mean square), where 0.5 was allowed and predicting no change gives 1.28. The values were 1.0 eV off, and the worst, one each of TiO₂ and ZnO, 2.5 eV. Three changes of channel on silica were 0.95 eV off, against 0.57. Six conduction edges by internal photoemission were from 0.4 eV too low to 1.4 eV too high. These figures are from before hydrogen was tethered to the anions in the melt. The channel's gap, which the barrier for electrons subtracts, is unchecked, as are the density, the permittivity and the bonds.", "properties": {}}, "caveats": ["The barriers rest on the dipoles of the film's faces, which the potential and the assumed amount of hydrogen set, and the standard errors leave that out. The potential feels no long-range field, and nothing keeps a film unpolarised. So a stack's barriers are for the film's middle, between faces whose own can differ by 2 eV. An insulator that is grown on a sheet may meet it quite differently, and its screening of the sheet's gap isn't included.", "A stack has a gap if r²SCAN gives it over 0.3 eV at its one k-point. The others are averaged in, and the mean is unsound if they are the majority.", "By our own rule, a cell is partly crystallised if its cations' strongest Bragg peak is over half a perfect crystal's. Glassy ones have 0.15 to 0.4 of it, and some lie between.", "The hybrid's gaps of these glasses can miss those of real films by about 2 eV either way. Silica's is 9.9 eV against a measured 8.9 (Afanas'ev and Stesmans, 2000).", "The quick quench leaves defects in some films, such as molecules of water, or silicon with under four anions."], "this_stack": {"electron_barrier_ev": 0.876, "hole_barrier_ev": 1.752, "r2scan_gap_at_one_k_point_ev": 2.149}, "mean_of_all_stacks": {"electron_barrier_ev": 0.655, "hole_barrier_ev": 1.969, "percent_with_a_gap": 100.0}, "partly_crystallised": false, "strongest_bragg_peak_of_the_cations": 0.312, "closest_pair_across_without_hydrogen": {"atoms": "S–O", "angstrom": 3.1}, "hydrogens_on_no_anion": 0, "oxygens_with_two_or_more_hydrogens": 0, "quench_ps": 15.3, "structure_from_learned_potential": {"lattice_angstrom": [[11.0, 0.0, 0.0], [-5.5, 9.526, 0.0], [0.0, 0.0, 27.072]], "sites_fractional": [["Mo", 0.1545, 0.6601, 0.0635], ["S", 0.822, 0.3276, 0.0058], ["S", 0.8207, 0.3273, 0.1208], ["Mo", 0.3212, 0.9936, 0.0632], ["S", 0.9877, 0.6597, 0.0058], ["S", 0.9872, 0.6601, 0.1206], ["Mo", 0.1536, 0.161, 0.0631], ["S", 0.8179, 0.8242, 0.0066], ["S", 0.8216, 0.8272, 0.1207], ["Mo", 0.3205, 0.4943, 0.0636], ["S", 0.9873, 0.1621, 0.0061], ["S", 0.9871, 0.1607, 0.1209], ["Mo", 0.4872, 0.8274, 0.0631], ["S", 0.1546, 0.494, 0.0062], ["S", 0.1544, 0.4944, 0.1211], ["Mo", 0.4875, 0.3273, 0.0633], ["S", 0.1541, 0.9938, 0.0058], ["S", 0.1538, 0.9939, 0.1204], ["Mo", 0.653, 0.6591, 0.0639], ["S", 0.3208, 0.3281, 0.0061], ["S", 0.3207, 0.3274, 0.1207], ["Mo", 0.8206, 0.9939, 0.0632], ["S", 0.4873, 0.6602, 0.0061], ["S", 0.4869, 0.6612, 0.121], ["Mo", 0.655, 0.1615, 0.063], ["S", 0.3204, 0.8266, 0.0059], ["S", 0.3209, 0.8276, 0.1207], ["Mo", 0.8208, 0.4929, 0.0633], ["S", 0.4879, 0.1613, 0.0062], ["S", 0.4878, 0.161, 0.1204], ["Mo", 0.9869, 0.826, 0.063], ["S", 0.6541, 0.4936, 0.0062], ["S", 0.6543, 0.4928, 0.1209], ["Mo", 0.9877, 0.3279, 0.0637], ["S", 0.6545, 0.994, 0.0056], ["S", 0.6539, 0.9954, 0.1201], ["O", 0.5835, 0.4241, 0.5186], ["Ta", 0.0197, 0.9957, 0.8644], ["O", 0.783, 0.1398, 0.4027], ["Ta", 0.644, 0.2977, 0.5085], ["O", 0.7344, 0.9048, 0.2213], ["Ta", 0.2545, 0.2129, 0.6944], ["O", 0.2816, 0.6481, 0.745], ["O", 0.7977, 0.9335, 0.3209], ["O", 0.9846, 0.4098, 0.6704], ["O", 0.0889, 0.8274, 0.432], ["In", 0.4659, 0.6475, 0.4083], ["O", 0.0189, 0.1449, 0.4331], ["O", 0.2698, 0.5018, 0.369], ["O", 0.9242, 0.7728, 0.8546], ["O", 0.3368, 0.7274, 0.4322], ["O", 0.0937, 0.1986, 0.8557], ["Ta", 0.1406, 0.3215, 0.8023], ["Ta", 0.6111, 0.3626, 0.7475], ["Ta", 0.5797, 0.6929, 0.5423], ["O", 0.656, 0.4695, 0.6196], ["O", 0.0858, 0.0949, 0.5538], ["O", 0.8357, 0.3607, 0.4959], ["O", 0.3809, 0.288, 0.6386], ["In", 0.3597, 0.3761, 0.5143], ["O", 0.4432, 0.5206, 0.5777], ["O", 0.0652, 0.4139, 0.4466], ["In", 0.5017, 0.948, 0.3738], ["Ta", 0.1968, 0.7587, 0.762], ["Ta", 0.1404, 0.3297, 0.4051], ["Ta", 0.0245, 0.8164, 0.6769], ["Ta", 0.7186, 0.9228, 0.7758], ["In", 0.8743, 0.2681, 0.7239], ["O", 0.2338, 0.086, 0.3706], ["O", 0.3052, 0.3335, 0.4351], ["Ta", 0.5114, 0.4849, 0.6412], ["O", 0.3137, 0.8852, 0.3274], ["In", 0.4543, 0.6004, 0.7492], ["O", 0.8074, 0.0563, 0.7212], ["O", 0.1351, 0.8574, 0.6114], ["O", 0.903, 0.6409, 0.6562], ["O", 0.6361, 0.7177, 0.6223], ["O", 0.4142, 0.0106, 0.8978], ["O", 0.0124, 0.8327, 0.3273], ["O", 0.7387, 0.5092, 0.7858], ["O", 0.9292, 0.2448, 0.5719], ["In", 0.3628, 0.1703, 0.4309], ["Ta", 0.8191, 0.0187, 0.4415], ["In", 0.4385, 0.8879, 0.4825], ["In", 0.2674, 0.6562, 0.3135], ["O", 0.6821, 0.2622, 0.5787], ["O", 0.7565, 0.742, 0.5162], ["O", 0.8787, 0.2762, 0.2678], ["O", 0.627, 0.6103, 0.392], ["O", 0.2623, 0.6691, 0.6085], ["O", 0.115, 0.6694, 0.8228], ["In", 0.4837, 0.049, 0.8278], ["O", 0.7682, 0.5717, 0.3223], ["O", 0.5816, 0.5175, 0.7106], ["O", 0.3216, 0.4676, 0.8053], ["In", 0.1202, 0.6331, 0.435], ["O", 0.5529, 0.847, 0.5443], ["O", 0.584, 0.2896, 0.4342], ["Ta", 0.1492, 0.7127, 0.5731], ["In", 0.6941, 0.4595, 0.3899], ["Ta", 0.986, 0.1181, 0.6025], ["O", 0.9363, 0.9341, 0.6344], ["O", 0.8876, 0.9618, 0.8078], ["O", 0.8128, 0.042, 0.5073], ["In", 0.6952, 0.0811, 0.5602], ["In", 0.6024, 0.8811, 0.276], ["Ta", 0.8285, 0.2213, 0.3352], ["O", 0.1943, 0.0063, 0.8661], ["O", 0.4057, 0.2651, 0.7388], ["O", 0.946, 0.9755, 0.9226], ["O", 0.6409, 0.068, 0.3161], ["O", 0.7161, 0.3179, 0.7019], ["In", 0.1971, 0.5562, 0.6735], ["O", 0.4008, 0.7353, 0.2479], ["O", 0.3478, 0.1744, 0.509], ["O", 0.6102, 0.8865, 0.4312], ["O", 0.1038, 0.6604, 0.3629], ["O", 0.0336, 0.7937, 0.7523], ["O", 0.343, 0.4858, 0.6841], ["O", 0.1365, 0.2213, 0.7476], ["O", 0.8603, 0.865, 0.4261], ["O", 0.6383, 0.7262, 0.7939], ["In", 0.2024, 0.9986, 0.5471], ["O", 0.591, 0.2369, 0.7962], ["O", 0.1348, 0.6116, 0.5095], ["O", 0.4873, 0.766, 0.3394], ["O", 0.0913, 0.5555, 0.2684], ["O", 0.1793, 0.0256, 0.6893], ["O", 0.2962, 0.8726, 0.5371], ["In", 0.9476, 0.5717, 0.3071], ["O", 0.4704, 0.6018, 0.4875], ["O", 0.5958, 0.817, 0.7138], ["Ta", 0.9075, 0.7556, 0.4718], ["O", 0.8189, 0.3772, 0.3548], ["O", 0.1753, 0.3826, 0.5299], ["In", 0.8319, 0.7183, 0.7825], ["O", 0.0193, 0.2662, 0.3484], ["O", 0.7703, 0.0225, 0.6215], ["In", 0.8021, 0.7633, 0.3512], ["O", 0.5684, 0.0953, 0.5048], ["O", 0.6325, 0.9902, 0.8142], ["O", 0.0239, 0.7918, 0.5261], ["O", 0.3436, 0.9309, 0.7755], ["O", 0.1582, 0.7431, 0.6906], ["O", 0.9948, 0.354, 0.786], ["O", 0.8516, 0.5835, 0.4448], ["O", 0.3798, 0.9873, 0.4221], ["O", 0.8427, 0.8167, 0.7117], ["Ta", 0.0211, 0.4054, 0.5242], ["Ta", 0.1742, 0.8957, 0.3654], ["O", 0.109, 0.2261, 0.6501], ["Ta", 0.7432, 0.8686, 0.665], ["O", 0.9866, 0.5148, 0.5781], ["In", 0.8199, 0.4287, 0.631], ["H", 0.9695, 0.3563, 0.2581], ["H", 0.3588, 0.7434, 0.2177], ["H", 0.8708, 0.9685, 0.296], ["H", 0.6822, 0.8613, 0.1918], ["H", 0.4764, 0.0788, 0.9215], ["H", 0.2697, 0.006, 0.8867], ["H", 0.8594, 0.7217, 0.8809], ["H", 0.0523, 0.6867, 0.8428]]}, "structure_after_r2scan": {"lattice_angstrom": [[11.0, 0.0, 0.0], [-5.5, 9.526, 0.0], [0.0, 0.0, 27.072]], "sites_fractional": [["Mo", 0.1906, 0.662, 0.0735], ["S", 0.8581, 0.3293, 0.0158], ["S", 0.8575, 0.329, 0.1313], ["Mo", 0.3571, 0.9958, 0.0731], ["S", 0.0241, 0.6618, 0.0157], ["S", 0.0242, 0.6626, 0.1312], ["Mo", 0.1905, 0.1622, 0.0732], ["S", 0.8567, 0.8281, 0.0157], ["S", 0.8583, 0.8293, 0.1309], ["Mo", 0.3574, 0.4958, 0.0736], ["S", 0.024, 0.1628, 0.0156], ["S", 0.0241, 0.1618, 0.1311], ["Mo", 0.5245, 0.8293, 0.0733], ["S", 0.1908, 0.4953, 0.0159], ["S", 0.1908, 0.4958, 0.1315], ["Mo", 0.5241, 0.3293, 0.0734], ["S", 0.1905, 0.9957, 0.0152], ["S", 0.1907, 0.9957, 0.1308], ["Mo", 0.6909, 0.6623, 0.0736], ["S", 0.3575, 0.3295, 0.0157], ["S", 0.3571, 0.3286, 0.131], ["Mo", 0.8577, 0.9958, 0.0732], ["S", 0.5243, 0.6623, 0.0159], ["S", 0.5244, 0.663, 0.1313], ["Mo", 0.6912, 0.1626, 0.0733], ["S", 0.3572, 0.8285, 0.0157], ["S", 0.3576, 0.8297, 0.1307], ["Mo", 0.8575, 0.4957, 0.0736], ["S", 0.5244, 0.1628, 0.0156], ["S", 0.5241, 0.1622, 0.1309], ["Mo", 0.0242, 0.8289, 0.0731], ["S", 0.6911, 0.496, 0.0158], ["S", 0.6908, 0.4955, 0.1313], ["Mo", 0.0243, 0.3289, 0.0737], ["S", 0.691, 0.9958, 0.0155], ["S", 0.6913, 0.9964, 0.1309], ["O", 0.5717, 0.4266, 0.5169], ["Ta", 0.0271, 0.9874, 0.8555], ["O", 0.7576, 0.1437, 0.4001], ["Ta", 0.6267, 0.2958, 0.5063], ["O", 0.7285, 0.8506, 0.2428], ["Ta", 0.2581, 0.2374, 0.6886], ["O", 0.2433, 0.6121, 0.7282], ["O", 0.7929, 0.9639, 0.3336], ["O", 0.9632, 0.3845, 0.6683], ["O", 0.0753, 0.8378, 0.4326], ["In", 0.4498, 0.6514, 0.4067], ["O", 0.0005, 0.1479, 0.4274], ["O", 0.2545, 0.5058, 0.366], ["O", 0.9188, 0.7665, 0.8447], ["O", 0.3163, 0.7247, 0.432], ["O", 0.1116, 0.1894, 0.8407], ["Ta", 0.1341, 0.3288, 0.7966], ["Ta", 0.5917, 0.3521, 0.7483], ["Ta", 0.5658, 0.6953, 0.541], ["O", 0.6821, 0.4972, 0.6159], ["O", 0.0633, 0.0852, 0.544], ["O", 0.8167, 0.3548, 0.4927], ["O", 0.4043, 0.293, 0.639], ["In", 0.3478, 0.3812, 0.5112], ["O", 0.4373, 0.52, 0.5776], ["O", 0.054, 0.4204, 0.444], ["In", 0.4852, 0.9525, 0.3731], ["Ta", 0.192, 0.7422, 0.7525], ["Ta", 0.1257, 0.3349, 0.4017], ["Ta", 0.0394, 0.8395, 0.6719], ["Ta", 0.7141, 0.9188, 0.7746], ["In", 0.855, 0.2608, 0.7265], ["O", 0.217, 0.0914, 0.3681], ["O", 0.2887, 0.3361, 0.4323], ["Ta", 0.5266, 0.4933, 0.6374], ["O", 0.2942, 0.8871, 0.3272], ["In", 0.4479, 0.6, 0.7438], ["O", 0.7958, 0.0489, 0.7175], ["O", 0.148, 0.8955, 0.6081], ["O", 0.9653, 0.6668, 0.6346], ["O", 0.6315, 0.7227, 0.6197], ["O", 0.4163, 0.0059, 0.9012], ["O", 0.9945, 0.8425, 0.327], ["O", 0.708, 0.4913, 0.7908], ["O", 0.9099, 0.2386, 0.566], ["In", 0.3512, 0.1765, 0.4274], ["Ta", 0.8009, 0.0182, 0.4344], ["In", 0.4143, 0.8837, 0.4828], ["In", 0.2504, 0.6621, 0.3125], ["O", 0.662, 0.2569, 0.5765], ["O", 0.7401, 0.7446, 0.5145], ["O", 0.8546, 0.2512, 0.2637], ["O", 0.6095, 0.6137, 0.3886], ["O", 0.2262, 0.6599, 0.6105], ["O", 0.0971, 0.6508, 0.8124], ["In", 0.4708, 0.0289, 0.8297], ["O", 0.7546, 0.58, 0.3194], ["O", 0.5873, 0.5212, 0.7075], ["O", 0.311, 0.4837, 0.8012], ["In", 0.101, 0.6393, 0.4351], ["O", 0.5368, 0.8481, 0.5431], ["O", 0.5712, 0.2954, 0.4312], ["Ta", 0.1108, 0.7077, 0.5768], ["In", 0.6821, 0.4681, 0.3876], ["Ta", 0.9831, 0.1256, 0.5948], ["O", 0.9377, 0.9535, 0.6324], ["O", 0.8882, 0.9595, 0.801], ["O", 0.7933, 0.0398, 0.4999], ["In", 0.6811, 0.0786, 0.5556], ["In", 0.5844, 0.8847, 0.2753], ["Ta", 0.8077, 0.221, 0.3331], ["O", 0.2011, 0.9894, 0.8555], ["O", 0.3883, 0.2793, 0.741], ["O", 0.9668, 0.979, 0.9151], ["O", 0.6179, 0.0686, 0.313], ["O", 0.7073, 0.3225, 0.7017], ["In", 0.1775, 0.4991, 0.6592], ["O", 0.384, 0.7499, 0.2466], ["O", 0.3412, 0.1827, 0.5057], ["O", 0.5905, 0.8855, 0.4279], ["O", 0.083, 0.6653, 0.3625], ["O", 0.0095, 0.7535, 0.7419], ["O", 0.3476, 0.4745, 0.6788], ["O", 0.1299, 0.2642, 0.7334], ["O", 0.8419, 0.8624, 0.424], ["O", 0.6333, 0.7215, 0.7903], ["In", 0.1969, 0.0028, 0.5412], ["O", 0.5616, 0.2082, 0.7897], ["O", 0.1079, 0.6105, 0.5101], ["O", 0.4694, 0.7691, 0.3381], ["O", 0.0763, 0.5607, 0.2668], ["O", 0.1604, 0.0461, 0.6903], ["O", 0.2702, 0.8616, 0.5366], ["In", 0.9321, 0.577, 0.3047], ["O", 0.455, 0.6027, 0.4863], ["O", 0.5917, 0.8106, 0.7115], ["Ta", 0.8922, 0.7583, 0.4708], ["O", 0.7998, 0.3802, 0.349], ["O", 0.163, 0.3841, 0.5297], ["In", 0.8157, 0.6992, 0.7734], ["O", 0.0007, 0.2748, 0.346], ["O", 0.7644, 0.022, 0.6157], ["In", 0.7801, 0.7691, 0.3458], ["O", 0.5482, 0.0932, 0.5018], ["O", 0.6376, 0.9925, 0.8147], ["O", 0.0002, 0.7849, 0.527], ["O", 0.351, 0.8868, 0.7785], ["O", 0.2023, 0.8251, 0.6895], ["O", 0.9676, 0.3349, 0.7905], ["O", 0.8401, 0.5876, 0.4428], ["O", 0.3607, 0.989, 0.4212], ["O", 0.8408, 0.8054, 0.7023], ["Ta", 0.006, 0.4042, 0.5198], ["Ta", 0.1549, 0.9003, 0.3644], ["O", 0.1284, 0.2529, 0.6352], ["Ta", 0.7421, 0.8765, 0.6618], ["O", 0.9679, 0.4954, 0.5756], ["In", 0.8105, 0.4149, 0.6283], ["H", 0.9455, 0.3276, 0.2536], ["H", 0.3416, 0.7609, 0.217], ["H", 0.871, 0.001, 0.3106], ["H", 0.703, 0.8152, 0.2094], ["H", 0.482, 0.0788, 0.9229], ["H", 0.2594, 0.9914, 0.8838], ["H", 0.8587, 0.7149, 0.872], ["H", 0.0327, 0.6663, 0.8318]]}, "definitions": "The barrier for holes is the channel's valence edge less the insulator's, and that for electrons is the insulator's conduction edge less the channel's. By our own rule, the glass's valence edge passes over one filled level for every 20 anions, which in oxides usually puts it 0.2 to 0.7 eV under the highest, and with nitrogen can put it further. Its conduction edge passes over up to as many empty levels that are spread over fewer than ten atoms.", "run_times": ["r²SCAN and HSE06 on the channel in our DFT code, 2 runs (3 to 12 atoms): 8 to 30 s each on 16 vCPUs (AMD EPYC, Intel Xeon).", "melt, quench and vibrations of the glass with PET-MAD, 6 runs (108 atoms): 1,815 to 2,124 s each on 4 vCPUs (AMD EPYC).", "r²SCAN relaxation of the glass in our DFT code, 6 runs (108 atoms): 241 to 476 s each on 16 vCPUs (AMD EPYC).", "levels of the glass in our DFT code, once with HSE06 and twice with dielectric-dependent PBE0, 6 runs (108 atoms): 308 to 527 s each on 16 vCPUs (AMD EPYC, Intel Xeon).", "melt and quench of the film with PET-MAD, 16 runs (126 atoms): 1,960 to 2,379 s each on 4 vCPUs (AMD EPYC).", "relaxation of the sheet on the film with PET-MAD and D3, 16 runs (162 atoms): 306 to 633 s each on 4 vCPUs (AMD EPYC, Intel Xeon).", "r²SCAN+rVV10 relaxation of the stack in our DFT code, 16 runs (162 atoms): 56 to 187 s each on 16 vCPUs (AMD EPYC, Intel Xeon)."]}